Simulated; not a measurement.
{"step": "RhCl(CO)2* → RhCl(CO)* + CO*", "covered_by": "H*, 12 in the cell, or 11.9 a nm²", "face": "RhAl(110)", "about": "Part of a network of reactions for the thermal atomic layer deposition of RhAl on itself. The slab was cut from the crystal at rev-vdW-DF2's lattice (a = 2.990 Å), and is 6.4 Å thick, with its lowest 50% of atoms held and Al and Rh outermost. In rev-vdW-DF2 it had the lowest surface energy of 8 endings of 5 low-index faces that aren't polar, each in its smallest cell, at chemical potentials midway between those of the film's equilibria with its two neighbouring solids. In rev-vdW-DF2's tests of this slab with Cl, CO and an adatom, a finer k-mesh than the energies' moved an energy of adsorption by up to 0.04 eV (2.3%), a wider cell (where the site was the same) by 0.009 eV (0.5%), and more held layers by 0.06 eV (3.7%), where the percentages are of those energies' mean size.", "method": "Plane-wave PAW DFT in our DFT code. rev-vdW-DF2 made the structures and vibrations, from starts that learned potentials proposed, and r²SCAN+rVV10, optB88-vdW and RPBE are single points on those structures. optB88-vdW is close kin to rev-vdW-DF2, so their agreement shows little. RPBE has no dispersion, so it binds large fragments too weakly, to the slab and to each other. A star marks what is adsorbed. Energies are electronic, with no zero-point energy unless they say so. PET-MAD ran with D3 dispersion. The slab is Al32Rh32, with its lowest 32 atoms held, in a cell of 1.01 nm² by 22.5 Å, with a dipole correction. Its k-mesh is 2×2 shifted for structures and 3×3 for energies, which are extrapolated from a Gaussian smearing of 0.2 eV. Each energy had a search for lower electronic states. rev-vdW-DF2's also tested for a magnet, and the other methods have spin only where it found one. In a bond or a structure the slab's atoms are marked (s) and the layer's (l), and z is from the slab's highest atom under the layer alone. Atoms count as bonded within 1.22 times the sum of their covalent radii plus 0.1 Å, and hollows of different stacking aren't told apart. Wavenumbers are with the slab held still, so by the reduced mass the stretch of a bond to one of its atoms is too low, by up to about half where that atom is much the lighter. The layer is held still too, so the stretch of a heavy atom's bond to one of its light atoms can be several times too low. The layer's copies are spectators, and whatever the equation names is added to them. Every structure has that same count, which stay whole on the slab but are arranged anew, and its energy is taken against the layer alone, as its own search arranged it, which needn't be the lowest way. What is added can squeeze the spectators into the rest of a small cell, which can cost more than on a wide face at this coverage. Only a metal atom that is added, bare or in a complex, may bond to spectators, and not if one of its ligands is their like. Any other bond to one counts as another species, and so as another step. Whether such a layer would form, or last at a process's temperature, isn't tested here. Each reactant and product is at its lowest found, in a cell of its own with the whole layer. But RhCl(CO)2* was sought by landing the free molecule, so a lower form may lie behind a barrier. A path may pass through such a form, and the values still count from the given one.", "the_layer_alone_in_rev-vdW-DF2": {"copies_by_their_bonds": {"H to 1 Rh": 8, "H to 1 Al and 1 Rh": 4}}, "search": "The learned potential PET-MAD began 18 scans and 40 guesses with the bonds half made, tried tops in 64 further arrangements of the spectators, and refined the lowest. DFT tried 3 of its lowest paths, and a lower one may exist. Moves between sites, of the spectators too, are taken to be faster than the step.", "known_errors": ["Against 15 barriers of small molecules on Ru, Rh, Ir and NiAl, derived from measurements (three are those of functionals that match molecular beams, one of them RPBE), the mean absolute error was 0.41 eV (46% of the mean size) in rev-vdW-DF2, 0.50 (55%) in r²SCAN+rVV10, 0.35 (39%) in optB88-vdW and 0.16 (18%) in RPBE. On average rev-vdW-DF2 put the 7 from the gas 0.56 eV (77%) too low, the 5 splittings on the surface 0.29 eV (31%) too low and the 3 recombinations 0.28 eV (22%) too high. In rev-vdW-DF2, 29 differences between them of over 0.2 eV (0.87 on average) were 58% off, and 86% had the right sign. So rev-vdW-DF2 missed our pass mark (0.2 eV and 25%, with differences under 50% off and 85% right in sign). RPBE met it. Trends between faces are barely tested. No measured case had a halogen, a precursor or a large ligand, or was on Mo or a silicide.", "In all 26 whole reactions that were checked against tabulated enthalpies (of metal halides, carbonyls and RuO₄), all four methods put the way from the gaseous precursor to the film too far uphill, by a mean 1.6 to 1.9 eV a molecule (47% to 57% of the mean size). Their spread doesn't show this error, and how it's shared among the steps is unknown.", "That check is of clean faces. Among spectators only two values were checked, water's binding among O on Ru and CO's barrier to burning among O on Rh (with 0.44 of a layer, against the measured 0.5), and the mean absolute error was 0.18 eV (20% of the mean size) in rev-vdW-DF2, 0.33 (37%) in r²SCAN+rVV10, 0.18 (21%) in optB88-vdW and 0.27 (30%) in RPBE. These are too few for a pass.", "A lower arrangement may exist. A fragment that is no step's reactant has seldom had such a start.", "Of 161 random states and tops on covered faces, a search twice as long from another seed found one lower by over 0.1 eV for 29 (18%), by 1.12 eV at most, and only a higher one for 25. It found one for 1 of the 2 that had none.", "In 14 random cases with no spin in the narrower cells, VASP's r²SCAN+rVV10 gave the saddles' heights over their two ends within 0.008 eV of this program's on average (1.0% of their mean size), and 0.04 eV at worst."], "outcome": "The top is a saddle that was converged on DFT's forces, with a negative curvature along its mode. DFT relaxations from its two sides gave the structures before and after it. Those could stop at 0.05 eV/Å, so either may be a shelf and no true minimum.", "top_above_the_reactants_eV": {"covered": {"rev-vdW-DF2": 0.95, "r²SCAN+rVV10": 0.98, "optB88-vdW": 0.92, "RPBE": 0.87, "range": "0.11 eV, 12% of their mean size (0.06 eV without RPBE)"}, "clean": {"rev-vdW-DF2": 0.19, "r²SCAN+rVV10": 0.21, "optB88-vdW": 0.18, "RPBE": 0.19}}, "top_above_the_free_molecule_eV": {"covered": {"rev-vdW-DF2": -2.06, "r²SCAN+rVV10": -2.26, "optB88-vdW": -2.09, "RPBE": -0.79, "range": "1.47 eV, 82% of their mean size (0.20 eV without RPBE)", "signs": "agree"}, "clean": {"rev-vdW-DF2": -3.15, "r²SCAN+rVV10": -3.49, "optB88-vdW": -3.11, "RPBE": -1.68}}, "rise_of_the_top_from_the_clean_face_eV": {"rev-vdW-DF2": 1.09, "r²SCAN+rVV10": 1.23, "optB88-vdW": 1.02, "RPBE": 0.89, "range": "0.34 eV, 32% of their mean size (0.21 eV without RPBE)", "signs": "agree"}, "entrance": "PET-MAD pressed the molecule through the layer onto the slab and lifted it off in several ways, and DFT relaxed only the highest point of the lowest one or two, with the height of its centre held and springs that keep its bonds from stretching far, which can raise it. A point whose layer then moved by over 0.8 Å is passed over, so the easiest way in may be lower. It lay 3.4 Å from the slab, and at -0.33 eV against the free molecule in rev-vdW-DF2. So no clear barrier over the gas was seen, but the potential may hide one further in.", "rates": {"about": "By transition-state theory, at kT/h over the highest in free energy of the top and the two sides, with no tunnelling, diffusion or count of equivalent paths. Where two fragments meet, a constant is per site, and is to be multiplied by both coverages. The adsorbate's atoms vibrate harmonically on a rigid slab, with imaginary modes and those under 50 cm⁻¹ raised to that, which understates the entropy of what is loosely bound. They leave out the layer's own vibrations and the entropy of its arrangements. The products apart have no energy here, so no rise to them is counted.", "°C": [200, 300, 400], "forward": {"rev-vdW-DF2_zero_point_change_to_the_top_eV": -0.02, "rev-vdW-DF2_prefactor_over_the_top_at_300_°C_per_s": "7.1e+12", "log10_rate_constant_per_s": {"rev-vdW-DF2": [2.9, 4.7, 5.9], "r²SCAN+rVV10": [2.5, 4.3, 5.6], "optB88-vdW": [3.2, 4.9, 6.1], "RPBE": [3.7, 5.4, 6.5], "range": [1.2, 1.1, 0.9], "range_without_RPBE": [0.7, 0.6, 0.5]}}, "from_the_gas": {"about": "Of an ideal gas that is trapped at every collision, and then either leaves or takes this step, on 15 sites a nm². It assumes a free way to where the path begins, which may be a ready hole in the layer, so the real chance may be orders of magnitude lower.", "collisions_per_site_and_s_at_10_Pa": [5800.0, 5300.0, 4900.0], "log10_chance_per_collision_if_the_way_in_is_free": {"rev-vdW-DF2": [0.0, 0.0, 0.0], "r²SCAN+rVV10": [0.0, 0.0, 0.0], "optB88-vdW": [0.0, 0.0, 0.0], "RPBE": [0.0, 0.0, -0.2], "range": [0.0, 0.0, 0.2], "range_without_RPBE": [0.0, 0.0, 0.0]}}}, "in_rev-vdW-DF2": {"apart": {"RhCl(CO)2*": "Rh to 1 Al and 2 Rh; C to 1 Rh; Cl to 1 Al; Rh to a spectator's H"}, "along_the_path": {"before": {"eV_against_the_top_on_the_structures_mesh": -0.89, "parting_Rh1–C2_Å": 2.01, "bonded": "Rh to 1 Al and 2 Rh; C to 1 Rh; Cl to 1 Al; Rh to a spectator's H"}, "top": {"eV_against_the_top_on_the_structures_mesh": 0.0, "parting_Rh1–C2_Å": 3.13, "bonded": "Rh to 2 Al and 1 Rh; C to 1 Rh; Cl to 1 Al; Rh to a spectator's H"}, "after": {"eV_against_the_top_on_the_structures_mesh": -0.46, "parting_Rh1–C2_Å": 3.72, "bonded": "Rh to 2 Al and 2 Rh; C to 1 Rh; Rh to a spectator's H"}}, "at_the_top": {"bonds_to_the_slab_Å": {"Rh1–Al(s)": [2.36, 2.53], "Rh1–Rh(s)": [2.81], "C2–Rh(s)": [1.89], "Cl6–Al(s)": [2.43]}, "own_bonds_Å": {"C2–O3": 1.16, "Rh1–C4": 1.89, "C4–O5": 1.15, "Rh1–Cl6": 2.5}, "bader_charge_e": -1.32, "bader_charges_e": {"Rh1": -0.36, "C2": 0.92, "O3": -1.11, "C4": 0.96, "O5": -1.11, "Cl6": -0.62}, "work_function_eV": {"the_layer_alone": 4.74, "with_it": 5.3}, "wavenumbers_cm-1": "25 56 73 76 79 91 131 148 157 231 352 378 400 404 434 460 1969 1995", "to_the_nearest_spectators_Å": ["Rh1–H(l) 1.80", "Cl6–H(l) 2.46", "Cl6–H(l) 2.58"], "structure_Å": "Rh1 0.00 0.00 1.97; C2 0.08 3.13 1.89; O3 0.10 3.28 3.04; C4 1.59 -0.25 2.95; O5 2.54 -0.43 3.58; Cl6 -1.12 -2.02 2.92; Al(s) -0.85 -1.88 0.51; Al(s) 0.95 0.59 -0.11; Rh(s) -1.71 0.62 -0.17; Rh(s) 0.04 3.06 0.01; H(l) -1.66 0.56 1.54; H(l) -2.74 -2.57 1.15; H(l) -0.83 -3.90 1.19"}}, "doubts": ["Some of these results are doubtful; see the notes after them."], "notes_on_the_results": {"doubts": ["In rev-vdW-DF2 2 of 5 starts of RhCl(CO)2* on the clean face didn't stay as they were. The lowest of those became Rh(CO)2* + Cl*, 0.73 eV below the given state, which may be short-lived.", "On PET-MAD 31 of 112 starts of RhCl(CO)2* on the clean face broke up, so it may split as it lands. Its state is only the lowest that stayed whole.", "On a rigid slab the saddle has no imaginary mode, so its lowest one is left out of the rates."]}, "run_times": ["a search for a fragment's layers with the learned potential PET-MAD (88 atoms): 1,037 s on 16 vCPUs (AMD EPYC).", "anneals by molecular dynamics, and relaxations with a learned potential, and not DFT (76 atoms): 108 s on one shared H100.", "relaxations with a learned potential, and not DFT (76 atoms): 1 s on one shared H100.", "rev-vdW-DF2 relaxation of a slab in our DFT code, 5 runs (76 atoms): 35 to 116 s each on 16 vCPUs (AMD EPYC, Intel Xeon).", "rev-vdW-DF2 single point on a slab in our DFT code, with a search for lower electronic states, 3 runs (76 to 82 atoms): 25 to 293 s each on 16 vCPUs (AMD EPYC, Intel Xeon).", "a search for a fragment's poses with the learned potential PET-MAD (70 atoms): 886 s on 16 vCPUs (AMD EPYC).", "a search for a step's saddles with the learned potential PET-MAD, 2 runs (70 to 82 atoms): 1,008 to 1,326 s each on 16 vCPUs (AMD EPYC).", "a search for a fragment's poses among spectators with the learned potential PET-MAD (82 atoms): 784 s on 16 vCPUs (AMD EPYC).", "rev-vdW-DF2 search for a saddle and its ends in our DFT code, with the learned potential PET-MAD choosing the steps (82 atoms): 527 s on 16 vCPUs (AMD EPYC).", "r²SCAN+rVV10 single point on a slab in our DFT code, with a search for lower electronic states, 2 runs (76 to 82 atoms): 96 to 107 s each on 16 vCPUs (AMD EPYC).", "optB88-vdW single point on a slab in our DFT code, with a search for lower electronic states, 2 runs (76 to 82 atoms): 39 to 45 s each on 16 vCPUs (AMD EPYC, Intel Xeon).", "RPBE single point on a slab in our DFT code, with a search for lower electronic states, 2 runs (76 to 82 atoms): 29 to 33 s each on 16 vCPUs (AMD EPYC).", "rev-vdW-DF2 force constants of an adsorbate by finite differences in our DFT code (82 atoms): 451 s on 16 vCPUs (Intel Xeon)."]}